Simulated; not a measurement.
{"property": "migration barrier, by several methods", "host": "HfZrO4", "host_structure": "ordered ferroelectric", "defect": "interstitial F", "charge": -1, "unpaired_electrons": 0, "definition": "The highest point of the lowest path that was found on which the guest can travel without end in at least one direction, counted from the defect's lowest form (a form is a relaxed local minimum), at a fixed charge and spin. As for diffusion in equilibrium, the path needn't pass through that form, though a guest that starts there has to get out of it first. The guest may take a host atom's site while that atom stays beside it (within 3.3 Å for the lowest form, unless the path has a lower one, and about 4.7 Å on the way, or 0.3 Å more in the larger cell). It leaves out the energy to form the defect, and any trapping at others. That path is r²SCAN's, for travel along [0 0 1]. A rough first look in r²SCAN tried the charges +1 and −1. This one was taken as the lowest of those over part of the gap. It needn't be the stable one at a given Fermi level.", "in_every_method": "The structures are r²SCAN's, in fixed supercells on the host's r²SCAN lattice, and the other methods' values are at those. A method shares the doubts of those that it builds on. There is no zero-point, thermal or spin–orbit term, and the two functionals have no added dispersion term. The values are for supercells with no spin polarisation, and a state with opposite moments on two parts of the defect can be lower. A charged cell has a uniform background, and no correction, which would nearly cancel in a barrier.", "check_against_measurements": "The only measured barriers of interstitials in oxides were of H, Li and He in TiO₂, SnO₂ and In₂O₃. The methods agreed far better with each other than with those. The search can miss a lower form or path, which no later method would mend, and a measured barrier can include trapping or be along a harder direction.", "methods": [{"method": "r²SCAN", "program": "dft", "how": "Plane-wave PAW DFT, on the host's r²SCAN lattice, with the supercell fixed and all atoms free. Forms were relaxed from many starts and joined by climbing-image elastic bands, in r²SCAN at 420 eV, in 96 sites with one mean-value k-point. The search then went on from its low forms and hops in 240 sites with the Γ point. In all it took 184 relaxations and 142 bands in r²SCAN. r²SCAN's barrier is from single points on the deciding structures, at 520 eV with one mean-value k-point. Those runs were made earlier, and aren't among the times below.", "known_error": "It missed 5 measured barriers in oxides by 0.42 eV on average (at worst 1.16 too low).", "barrier_eV": 0.81}, {"method": "HSE06", "program": "dft", "how": "r²SCAN's value, plus the change from r²SCAN to HSE06 in self-consistent single points, in 96 sites at 520 eV with one mean-value k-point.", "known_error": "It missed 5 measured barriers in oxides by 0.44 eV on average (at worst 1.17 too low).", "barrier_eV": 0.83}, {"method": "RPA+ on r²SCAN's orbitals", "program": "dft", "how": "r²SCAN's value, plus the change from r²SCAN to exact exchange with random-phase correlation and a local short-range correction, evaluated once on r²SCAN's orbitals. That is for the whole cell of 96 sites at 500 eV, without the cores' correlation, at the one k-point (½, ½, 0).", "known_error": "It missed 5 measured barriers in oxides by 0.47 eV on average (at worst 1.16 too low). Another k-point moved its change by up to 0.24 eV in a test with a small gap, and by 0.03 or less in four others.", "barrier_eV": 0.82, "each_run_with_its_scf": ["46.2 minutes on 32 vCPUs, with 31 GiB", "43.9 minutes on 32 vCPUs, with 31 GiB"]}, {"method": "RPA+ on HSE06's orbitals", "program": "dft", "how": "HSE06's value, plus the change from HSE06 to exact exchange with random-phase correlation and a local short-range correction, evaluated once on HSE06's orbitals. That is for the whole cell of 96 sites at 500 eV, without the cores' correlation, at the one k-point (½, ½, 0).", "known_error": "It missed 5 measured barriers in oxides by 0.47 eV on average (at worst 1.16 too low). Other k-points moved its change by up to 0.05 eV in five hops in Si and Ge.", "barrier_eV": 0.83, "each_run_with_its_scf": ["56.0 minutes on 60 vCPUs, with 46 GiB", "59.6 minutes on 60 vCPUs, with 46 GiB"]}, {"method": "CCSD(T) embedded in RPA+", "program": "dft", "how": "The value in RPA+ on HSE06's orbitals, plus the change when coupled cluster with singles, doubles and perturbative triples replaces it for a region around the defect, in the same cell and at the same k-point. It keeps about 8 to 11 virtual natural orbitals for each occupied one, with an MP2 correction for more. The rest of the crystal stays in RPA+.", "known_error": "It missed 5 measured barriers in oxides by 0.46 eV on average (at worst 1.13 too low). A larger region or more virtual orbitals moved it by up to 0.03 eV in five simple closed-shell hops.", "why_null": "It wasn't run, since a region of whole shells, with all the nearest neighbours of the atoms that change, would have over about 48 occupied orbitals, the limit that was set for these machines' memory.", "barrier_eV": null}], "structures": {"about": "r²SCAN's places in the smaller cell, in Å, of the atoms near the change, at the minimum and then at the saddle, where like atoms are paired by nearness. The saddle needn't lie beside the minimum, so the arrows needn't show a single hop, and an atom's periodic image may be nearer to the guest than the place that is shown.", "unit_cell_ang": [[5.079, 0.0, 0.0], [0.0, 5.051, 0.0], [-0.016, 0.0, 5.266]], "supercell_ang": [[0.032, 0.0, -10.531], [0.016, -10.103, -5.266], [-10.141, 0.0, -5.266]], "atoms": ["F 0.00 0.00 0.00 → -2.10 -0.70 1.31", "O -1.74 -1.13 0.79 → -0.09 -0.36 0.26", "Zr -0.38 -2.25 -0.32 → -0.26 -2.31 -0.38", "Zr -0.35 0.34 2.23 → -0.32 0.31 2.21", "Hf -3.03 0.33 0.00 → -3.02 0.49 -0.13", "Hf 2.13 0.36 -0.02 → 2.03 0.29 0.01", "Hf -2.83 -2.23 2.46 → -2.94 -2.32 2.52", "O -3.89 -0.65 1.71 → -4.29 -1.05 1.55", "O -1.03 -1.33 3.16 → -0.94 -1.42 3.13", "O 1.61 -1.44 -0.90 → 1.68 -1.51 -0.89", "O 0.94 1.87 1.08 → 0.89 1.85 1.09", "O 0.90 1.43 -1.69 → 0.84 1.37 -1.62", "O 1.51 -0.63 1.78 → 1.75 -0.54 1.91", "O -1.66 -3.53 1.30 → -1.61 -3.30 1.17", "O -1.68 1.62 1.20 → -1.70 1.73 1.13", "O -1.72 1.31 -1.41 → -1.72 1.32 -1.45", "O -3.76 -1.28 -1.01 → -3.51 -1.30 -0.92", "O -1.11 -1.32 -2.09 → -1.06 -1.36 -2.13", "Zr -0.39 2.67 -0.36 → -0.40 2.71 -0.36", "Zr -0.40 0.38 -2.99 → -0.41 0.36 -3.01", "O 0.87 -3.30 1.04 → 0.93 -3.29 1.08", "O -4.22 1.75 1.01 → -4.25 1.66 1.02", "O -1.69 1.32 3.83 → -1.72 1.32 3.81", "O -4.15 -3.33 0.95 → -4.12 -3.47 0.97"]}, "run_times": ["r²SCAN single point, in the DFT code, 2 runs (97 atoms): 11 to 15 s each on 16 vCPUs (AMD EPYC).", "HSE06 single point, in the DFT code, 2 runs (97 atoms): 50 to 81 s each on 16 vCPUs (AMD EPYC).", "RPA+ single point on r²SCAN's orbitals, in the DFT code, 2 runs (97 atoms): 2,634 to 2,774 s each on 32 vCPUs (AMD EPYC).", "RPA+ single point on HSE06's orbitals, in the DFT code, with no result, 2 runs (97 atoms): 912 to 983 s each on 32 vCPUs (AMD EPYC).", "RPA+ single point on HSE06's orbitals, in the DFT code, 2 runs (97 atoms): 3,361 to 3,576 s each on 60 vCPUs (Intel Xeon)."]}